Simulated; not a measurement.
{"formula": "BaHf(PO4)2", "space_group": "P-3", "property": "band gap", "method": {"name": "HSE06, without phonons or spin–orbit coupling, but for the values that name the coupling", "program": "dft"}, "notes": ["The change that spin–orbit coupling makes to the gap is from HSE06 made self-consistent with it."], "values": {"band_gap_eV": 6.94, "gap_type": "indirect", "valence_top_at": "A", "conduction_bottom_at": "Γ", "least_direct_gap_eV": 6.99, "least_direct_gap_at": "Γ", "band_gap_with_spin_orbit_eV": 6.89, "least_direct_gap_with_spin_orbit_eV": 6.92}, "structure": {"cell": {"a": 5.118, "c": 7.669}, "sites": [["Ba", "1a", 0, 0, 0], ["Hf", "1b", 0, 0, 0.5], ["P", "2d", "1/3", "2/3", 0.263], ["O", "2d", "1/3", "2/3", 0.0664], ["O", "6g", 0.0997, 0.3523, 0.3333]], "relaxed_in": "r²SCAN", "starting_structure": "a calculated one from the Alexandria database"}, "ground_state": {"method": "r²SCAN", "program": "dft", "energy_above_hull_meV_per_atom": 0, "band_gap_eV": 5.76, "band_gap_with_spin_orbit_eV": 5.69, "magnetic_order": "none"}, "notes_on_the_results": {"on_the_method": {"known_error": "In our tests on 19 crystals other than halides to which it gave over 6 eV, HSE06 missed the measured gap, mostly an edge of absorption, by 0.65 eV on average, and was usually too narrow."}}, "run_times": {"this_property": ["HSE06 single point with band energies (12 atoms, 36 k-points, bands at 3 k-points): 17 s on 16 vCPUs (AMD EPYC).", "HSE06 single point (12 atoms, 24 k-points): 8 s on 16 vCPUs (AMD EPYC).", "HSE06+SOC single point (12 atoms, 24 k-points): 39 s on 16 vCPUs (AMD EPYC).", "Together these used 17 vCPU-minutes."]}}